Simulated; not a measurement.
{"formula": "Y5Zr", "space_group": "Cm", "property": "magnetic ground state among collinear orders", "method": {"name": "r²SCAN", "program": "dft", "known_error": "On metals with no moment on V to Ni or in an f shell in our tests, it told rightly whether a magnet has a net moment or is an antiferromagnet in 4 of 7, gave moments to 7 of 18 that have no magnetic order, and made weak magnets' moments several times too large. Its competing phases and elements may have used any of our builds. Put on one zero, their energies agreed within 0.13 meV per atom in nine of ten, but about one magnetic run in fifty ended in another state."}, "notes": ["The moments are spins alone, and a site's is that within a sphere whose radius is about 0.4 of its atom's shortest bond.", "A label such as Y1 counts that element's sites, in the structure's order.", "r²SCAN can give a metal moments that are too large, or that the real one lacks, and can choose the wrong order."], "caution": "Some of these results are doubtful; see the notes after them.", "structure": {"cell": {"a": 12.944, "b": 3.584, "c": 8.402, "beta": 104.09}, "sites": [["Y", "2a", 0, 0, 0], ["Y", "2a", 0.0619, 0, 0.5771], ["Y", "2a", 0.3322, 0, 0.646], ["Y", "2a", 0.3759, 0, 0.2655], ["Y", "2a", 0.7193, 0, 0.9306], ["Zr", "2a", 0.6655, 0, 0.3158]], "relaxed_in": "r²SCAN", "starting_structure": "a calculated one from the Alexandria database"}, "values": {"magnetic_order": "antiferromagnetic", "kind_of_order_is_decided_in_this_method": true, "net_moment_μB_per_formula_unit": 0.0, "site_moments_μB": {"Y1": [0.29, -0.29], "Y2": [0.2, -0.2], "Y3": [0.24, -0.24], "Y5": [0.35, -0.35], "Zr": [0.28, -0.28]}, "list_of_orders": [{"order": "spins opposed in none of the Y2–Y3 pairs at 3.40 Å and all of the Y1–Y5 pairs at 3.49 Å (0.1 μB on Zr)", "energy_meV_per_magnetic_atom": -3.3}, {"order": "spins opposed in all of the Y2–Y3 pairs at 3.40 Å (0.2 μB on only 3/5 of the Y and no moment on Zr)", "energy_meV_per_magnetic_atom": -1.9}, {"order": "spins opposed in all of the Y3–Y4 pairs at 3.40 Å, none of the Y2–Y3 pairs at 3.40 Å and all of the Y1–Y5 pairs at 3.49 Å (0.1 μB on Zr)", "energy_meV_per_magnetic_atom": -0.1}, {"order": "parallel spins (0.1 μB on Zr)", "energy_meV_per_magnetic_atom": 0}, {"order": "spins opposed in all of the Y2–Zr pairs at 3.39 Å, none of the Y3–Y4 pairs at 3.40 Å, none of the Y2–Y3 pairs at 3.40 Å, none of the Y5–Zr pairs at 3.42 Å and all of the Y4–Zr pairs at 3.42 Å (0.1 μB on Zr)", "energy_meV_per_magnetic_atom": 3.0}]}, "ground_state": {"method": "r²SCAN", "program": "dft", "energy_above_hull_meV_per_atom": 69}, "notes_on_the_results": {"notes": ["By their coarse meshes of k-points, the list's energies can be several meV off.", "Spins are opposed in all of the Y2–Zr pairs at 3.36 Å and in none of the Y2–Y3 pairs at 3.41 Å.", "This is the lowest state found from 39 collinear starts. The list's distances and energies, per magnetic atom, are from rougher runs with fewer k-points, on the structure relaxed from parallel spins. The order that ends lowest has all of Y2–Zr at 3.39 Å, none of Y2–Y3 at 3.40 Å, all of Y5–Zr at 3.42 Å and all of Y1–Y5 at 3.49 Å opposed. With the two compared states relaxed and with the full k-points, this state lies 4.8 meV per magnetic atom below parallel spins. The list leaves out further states, from 0.0 up. The atoms that count as magnetic here are 4/5 of the Y and all of the Zr."]}}